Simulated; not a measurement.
{"film": "organosilicate glass (SiCOH) with one methyl group to three Si", "gas": "N₂", "method": "Plane-wave PAW DFT in VASP 6.6.1, at Γ, in fixed periodic cells with one neutral molecule or atom of the gas. The learned potential PET-MAD-S 1.6, with D3, proposed the sites and paths, and chose the optimiser's steps. Any structure here was then relaxed on r²SCAN+rVV10's own forces, with a cutoff of 400 eV and VASP's standard PAW datasets for most non-metals. Those settings also gave the vibrations, and leave multiple bonds such as N₂'s about 1% too long. Energies are single points at those structures, with more accurate datasets and a cutoff of 600 eV, in r²SCAN+rVV10, rev-vdW-DF2, PBE0-D3(BJ) and r²SCAN. The last lacks long-range dispersion, and any of them may prefer another site or path than the first's. Spin is assumed to be absent. Energies have no zero-point or thermal term, unless they say so.", "cells": "The film is modelled by 5 periodic cells, with no surface, which were chosen from 12 for a low energy and a wide gap. Each was built from chosen groups, with no dangling bond, by Wooten, Winer and Weaire's bond switching on our own rough springs, at a chosen 1.72 g/cm³, so its chemistry is assumed, and a deposited film has more defects. The learned potential PET-MAD-S 1.6 then relaxed each, with or without a brief anneal, and kept whichever of 60 or more local disturbances lowered it, and r²SCAN+rVV10 relaxed it to zero stress. This case tried 5 of them, with their atoms relaxed again in VASP.", "check_against_measurements": "This case has no verdict of its own. r²SCAN+rVV10's medians, with zero-point energy, were compared with measurements by marks that were set beforehand. For He, Ne, H₂, O₂, Ar and N₂ in plain, melt-quenched amorphous SiO₂ they're 0.07 eV from silica glass's heats of solution on average, and five bind too strongly. That passes the mark of 0.1 eV, but is 64% of their mean size, so it shows little more than that they're small. SiO₂ of ordinary density that was built by bond switching does the same.", "known_errors": "These are in r²SCAN+rVV10, with percentages of the values' mean size. A case's cells scatter by 0.12 eV (33%) on average, as a standard deviation, so a median of five is itself rough. In cells of 22 films, nearly all of light elements, eight k-points, relaxing at the final settings, or single points in a second code (our DFT code) each moved the value by at most 0.006 eV (under 2%) on average, as did eight copies of the cell with one molecule, in the learned potential. A harder search from another seed found a site more than 0.05 eV lower in 1 of 30 cells, by 0.38 eV (57% of that one).", "film_alone": {"atoms_in_a_cell": {"Si": 30, "C": 10, "O": 55, "H": 30}, "density_g_per_cm3": 1.81, "median_gap_at_Γ_eV": {"r²SCAN+rVV10": 6.2, "rev-vdW-DF2": 5.37, "PBE0-D3(BJ)": 8.0, "r²SCAN": 6.34}}, "definitions": "A cell's energy of solution is that of moving one molecule or atom from the vacuum to the lowest site found in that cell, and is negative where it binds. The gas has to stay whole, with no new covalent bond, though it may bind to a metal's ion, and H₂O, NH₃, HF and H₂ to any cation. The potential relaxed it from dozens of starts in each cell, and r²SCAN+rVV10 from the lowest few of those. A real film also has rare sites that cells so small lack, which could hold the first of a gas more tightly. The gas's vibrations are harmonic, with the film held. One whose force constant is negative or under 0.05 eV/Å² is listed as soft, and is raised to that wherever it's used. The film's strain energy is that of its atoms as they stand, with the gas taken away, minus the relaxed film's. Two of the film's atoms count as bonded up to 0.33 Å beyond their covalent radii's sum, but not a metal to a metal, Si or Ge, nor two cations that only share an edge. A bond is listed as broken or made only if their distance also changes by more than 0.5 Å.", "cells_with_a_value": 5, "doubts": ["Some of these results are doubtful; see the notes after them."], "free_gas_in_r²SCAN+rVV10": {"bonds_Å": [1.111], "wavenumbers_per_cm": [2500]}, "median_energy_of_solution_eV": {"r²SCAN+rVV10": -0.23, "rev-vdW-DF2": -0.22, "PBE0-D3(BJ)": -0.23, "r²SCAN": -0.05}, "methods_with_dispersion_agree": {"on_the_sign": true, "spread_eV": 0.01, "as_a_percent_of_r²SCAN+rVV10's": 4}, "r²SCAN+rVV10's_median_with_the_gas's_zero-point_energy_eV": -0.21, "by_cell": {"cell 1": {"energy_above_the_free_gas_eV": {"r²SCAN+rVV10": -0.22, "rev-vdW-DF2": -0.2, "PBE0-D3(BJ)": -0.23, "r²SCAN": -0.05}, "r²SCAN+rVV10": {"zero-point_energy_above_the_free_gas's_eV": 0.02, "gas's_wavenumbers_per_cm": ["soft", 50, 70, 80, 100, 2490], "gas's_bonds_Å": [1.112], "nearest_contacts_Å": "N···H 2.88, N···H 2.98, N···O 3.07, N···O 3.21, N···H 3.23, N···H 3.28", "gas's_Bader_charge": 0.0, "from_its_centre_to_the_untouched_film's_nearest_atom_Å": 2.81, "film's_largest_move_Å": "H 0.17", "film's_strain_energy_eV": 0.0, "film's_bonds_changed": "none", "gas's_atoms_from_its_centre_Å": "N -0.25 -0.09 0.49; N 0.25 0.09 -0.49", "film's_atoms_within_4_Å_of_that_centre": "H 1.93 -1.81 1.25; O -2.18 2.25 -0.53; H 2.76 1.61 0.01; O -0.03 -2.69 -1.74; H -0.57 2.70 2.07; O -3.27 -0.04 -1.15; H 2.13 2.66 -1.27; H 1.12 -3.35 0.92; O -2.54 -2.53 -0.81; H -2.10 1.88 2.41; Si -2.98 1.45 -1.67; C 2.09 -2.88 1.10; H 0.31 -2.44 2.89; C 2.70 2.65 -0.33; H 2.15 3.23 0.41; O -2.05 1.47 -2.99; C -1.65 2.85 2.16; H 1.47 -0.68 -3.59; H -0.37 -1.09 3.79"}}, "cell 2": {"energy_above_the_free_gas_eV": {"r²SCAN+rVV10": -0.23, "rev-vdW-DF2": -0.22, "PBE0-D3(BJ)": -0.23, "r²SCAN": -0.04}, "r²SCAN+rVV10": {"zero-point_energy_above_the_free_gas's_eV": 0.02, "gas's_wavenumbers_per_cm": [40, 50, 60, 80, 100, 2490], "gas's_bonds_Å": [1.112], "nearest_contacts_Å": "N···H 2.83, N···H 2.83, N···H 3.09, N···O 3.11, N···H 3.18, N···H 3.21", "gas's_Bader_charge": 0.0, "from_its_centre_to_the_untouched_film's_nearest_atom_Å": 2.64, "film's_largest_move_Å": "H 0.21", "film's_strain_energy_eV": 0.01, "film's_bonds_changed": "none", "gas's_atoms_from_its_centre_Å": "N -0.50 -0.24 -0.04; N 0.50 0.24 0.04", "film's_atoms_within_4_Å_of_that_centre": "H -0.78 2.04 -1.74; H 1.14 -1.08 2.75; H 2.50 -0.24 1.98; O 0.16 -2.92 -1.47; H -0.35 3.23 0.71; H 1.99 -0.62 -2.66; O 1.95 -2.96 0.50; C 2.22 -1.09 2.61; O -2.83 -1.18 2.00; O -2.02 -1.87 -2.52; C -1.59 2.58 -2.23; H 3.38 -0.66 -1.55; H 0.40 3.75 -0.81; O -1.61 0.62 3.46; O -3.56 -1.61 -0.42; C 0.39 3.91 0.27; H 1.38 3.63 0.66; O -3.34 0.35 -2.18"}}, "cell 3": {"energy_above_the_free_gas_eV": {"r²SCAN+rVV10": -0.25, "rev-vdW-DF2": -0.26, "PBE0-D3(BJ)": -0.26, "r²SCAN": -0.09}, "r²SCAN+rVV10": {"zero-point_energy_above_the_free_gas's_eV": 0.02, "gas's_wavenumbers_per_cm": ["soft", 40, 40, 60, 80, 2500], "gas's_bonds_Å": [1.112], "nearest_contacts_Å": "N···H 3.15, N···H 3.25, N···O 3.34, N···O 3.36, N···O 3.47, N···O 3.47", "gas's_Bader_charge": 0.0, "from_its_centre_to_the_untouched_film's_nearest_atom_Å": 3.42, "film's_largest_move_Å": "H 0.08", "film's_strain_energy_eV": 0.0, "film's_bonds_changed": "none", "gas's_atoms_from_its_centre_Å": "N 0.03 0.14 -0.54; N -0.03 -0.14 0.54", "film's_atoms_within_4_Å_of_that_centre": "O 1.95 -2.45 -1.37; O -2.14 -2.70 0.03; O 3.45 -0.36 -0.68; H -0.49 2.35 -2.73; O -3.10 -1.01 -1.74; O -2.02 2.10 2.27; H -0.42 -0.18 3.76; O -3.64 -0.72 0.85; O -0.55 -3.26 -1.97; Si -3.40 -1.78 -0.34; H -2.22 2.08 -2.52"}}, "cell 4": {"energy_above_the_free_gas_eV": {"r²SCAN+rVV10": -0.27, "rev-vdW-DF2": -0.29, "PBE0-D3(BJ)": -0.29, "r²SCAN": -0.09}, "r²SCAN+rVV10": {"zero-point_energy_above_the_free_gas's_eV": 0.02, "gas's_wavenumbers_per_cm": ["soft", 30, 40, 60, 90, 2500], "gas's_bonds_Å": [1.112], "nearest_contacts_Å": "N···H 2.99, N···H 3.05, N···O 3.25, N···O 3.35, N···H 3.36, N···O 3.48", "gas's_Bader_charge": 0.0, "from_its_centre_to_the_untouched_film's_nearest_atom_Å": 3.24, "film's_largest_move_Å": "H 0.07", "film's_strain_energy_eV": 0.0, "film's_bonds_changed": "none", "gas's_atoms_from_its_centre_Å": "N 0.51 -0.19 -0.13; N -0.51 0.19 0.13", "film's_atoms_within_4_Å_of_that_centre": "H -0.34 2.72 1.84; H 0.89 -2.43 2.35; H 2.99 -0.23 -1.80; O -2.38 -2.73 -0.06; O 0.93 -1.35 -3.24; O -3.62 -0.42 -0.54; O -1.71 1.56 -2.95; O -3.15 -1.16 1.94; O 1.46 1.28 -3.38; H 0.86 -3.66 1.08; Si -3.50 -1.71 0.45"}}, "cell 5": {"energy_above_the_free_gas_eV": {"r²SCAN+rVV10": -0.23, "rev-vdW-DF2": -0.22, "PBE0-D3(BJ)": -0.23, "r²SCAN": -0.04}, "r²SCAN+rVV10": {"zero-point_energy_above_the_free_gas's_eV": 0.02, "gas's_wavenumbers_per_cm": [40, 60, 70, 80, 90, 2490], "gas's_bonds_Å": [1.112], "nearest_contacts_Å": "N···H 2.62, N···H 2.76, N···H 2.99, N···H 3.11, N···H 3.22, N···O 3.28", "gas's_Bader_charge": -0.01, "from_its_centre_to_the_untouched_film's_nearest_atom_Å": 2.51, "film's_largest_move_Å": "H 1.89", "film's_strain_energy_eV": 0.01, "film's_bonds_changed": "none", "gas's_atoms_from_its_centre_Å": "N 0.22 -0.30 0.41; N -0.22 0.30 -0.41", "film's_atoms_within_4_Å_of_that_centre": "H 1.71 1.17 1.99; H -1.39 -1.53 -2.11; H -2.59 -1.64 0.37; H 3.07 -1.11 0.75; H -3.37 -0.08 0.10; O -1.93 -0.07 2.88; O 1.68 -0.73 -2.94; O 0.60 3.55 0.09; C -3.43 -1.01 0.67; C 2.17 2.16 2.03; C -0.97 -1.88 -3.05; O 0.60 2.88 -2.44; Si 0.27 -0.73 -3.76; H 2.97 2.19 1.29; O -0.26 0.80 -3.83; Si 0.94 3.47 1.67; O -0.50 3.15 2.37; O -1.98 2.34 -2.53"}}}, "notes_on_the_results": {"doubts": ["At cell 5's lowest site, the relaxation stopped at its limit, with forces of up to 0.03 eV/Å."]}, "run_times": ["r²SCAN+rVV10 relaxation and vibrations of the free gas, in VASP (2 atoms): 443 s on 16 vCPUs (Intel Xeon).", "single points in r²SCAN+rVV10, then rev-vdW-DF2, then r²SCAN, then PBE0-D3(BJ), in VASP, 16 runs (2 to 127 atoms): 156 to 1,964 s each on 16 vCPUs (AMD EPYC, Intel Xeon).", "r²SCAN+rVV10 relaxation of the film alone, in VASP, 10 runs (125 atoms): 247 to 616 s each on 16 vCPUs (AMD EPYC, Intel Xeon).", "the search for sites and paths with the learned potential PET-MAD-S 1.6, 5 runs (127 atoms): 3,209 to 7,214 s each on 16 vCPUs (AMD EPYC).", "r²SCAN+rVV10 relaxation of the gas at a site, in VASP, 20 runs (127 atoms): 181 to 2,330 s each on 16 vCPUs (AMD EPYC, Intel Xeon).", "r²SCAN+rVV10 search for the saddle at a top, in VASP, 34 runs (127 atoms): 451 to 5,932 s each on 16 vCPUs (AMD EPYC, Intel Xeon).", "r²SCAN+rVV10 relaxations from both sides of the highest top, in VASP, 5 runs (127 atoms): 972 to 2,377 s each on 16 vCPUs (AMD EPYC, Intel Xeon).", "single points in r²SCAN+rVV10, in VASP, 10 runs (125 atoms): 224 to 422 s each on 16 vCPUs (AMD EPYC, Intel Xeon).", "r²SCAN+rVV10 vibrations of the gas in the held film, in VASP, 10 runs (127 atoms): 547 to 1,070 s each on 16 vCPUs (AMD EPYC, Intel Xeon)."]}